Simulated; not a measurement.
{"conductor": "PtAl2 (fluorite)", "space_group": "Fm-3m (225)", "shape": "a free-standing wire along [110]", "atoms_in_the_bare_cut's_repeat": "Al3Pt", "nominal_diameter_nm_at_r²SCAN's_lattice": 0.46, "series": ["The wires of PtAl2 (fluorite) along [110]"], "about": "The ballistic conductance counts the channels that are open along the current, with the atoms at rest. It's the most that this perfect periodic structure could pass, with ideal contacts, and isn't a resistivity: a real line conducts far less once it's longer than a mean free path, and roughness can scatter its surface's states most.", "method": "Plane-wave PAW DFT in VASP, in r²SCAN, PBEsol, RPBE and PBEsol+SOC, at 450 eV, with the datasets Al and Pt, about 11 Å of vacuum and no dipole correction. The structure is r²SCAN's, and in PBEsol and RPBE it's scaled evenly to that method's own bulk volume, without being relaxed again. PBEsol+SOC adds spin–orbit coupling to PBEsol's converged potential, without further self-consistency. The self-consistent run, which gives the work function, has a Gaussian smearing of 0.06 eV, and k-points that span 60 Å or more. In its fixed potential we took the bands and their slopes at 72 k-points in r²SCAN, on a mesh that is 5 times as fine near the Fermi level. Our own script then continued each level linearly across its cell of that mesh, found the chemical potential at 300 K, and averaged the number of open channels over the electrons' energies. The bulk's values are calculated likewise, along the same direction. The nominal diameter and cross-section are those of a cylinder that holds the conductor's atoms at the bulk's mean volume for an atom. The excess energy is at 0 K, over as much of the bulk crystal as its atoms make, with the rest as Al metal. That is a lower bound, as the conductor may form a richer compound before it can stand beside that element. 1 fΩ m² is 10⁻¹⁵ Ω m², and one quantum is 77.5 µS.", "structure_found_by": "Of the round cuts of about this diameter through the crystal, we took the one that breaks the fewest bonds for its girth and keeps near the formula, by a count of bonds and not by DFT. It keeps r²SCAN's bulk lattice along its axis, in the shortest repeat. PBEsol relaxed all its atoms, both as cut and from a shaken start with no symmetry. The shaken one ended no lower, to within 4 meV, so r²SCAN then relaxed the other. Longer repeats and other packings weren't searched, so it needn't be the lowest form, and a real wire might reconstruct or break up. r²SCAN's relaxation has 0.1 eV of smearing, and k-points that span 80 Å or more. With those it also tried a start with parallel moments. No moment of 0.1 μB stayed that lowers the cell by 3 meV, so the final runs start with no spin. r²SCAN was also searched again with its final run's settings, from parallel and mixed moments, and the lowest settled state is taken if it's over 3 meV lower, in that method alone and with no further relaxation. A gain of under 30 meV must also pass 3 meV on denser k-points. We also relaxed it once more from the start that gave r²SCAN's second state, but that didn't end clearly lower, so it isn't used.", "tests": "Our sums gave free electrons' exact conductance within 1% in one, two and three dimensions, but they can miscount at a node or a small gap, usually upwards, unless the mesh there is very fine. Several metals' bulk conductances are within about 1% of those that a second code, our DFT code, gave by another method, and CoSi's and CuAl2's within 3%. A finer mesh moved most tested bulks' by at most about 1%. In six wires, of Cu, Ru, Mo, NiAl, CoSi and NbAs, a cutoff of 600 eV, 5 Å more vacuum or denser k-points in the self-consistent run moved r²SCAN's conductance by at most 1.3%, its excess energy by 0.2% and its work function by 0.09 eV (2%). Two other settings matter more. ", "lab_check": "The conductance hasn't been checked against measurements. The work functions missed our check, on 24 clean faces of ten elements, in films of 1.5 nm or more, against Derry, Kern and Worth's recommended values (as arXiv:1902.07811 quotes them). On average r²SCAN's were 0.28 eV (5.9%) off, PBEsol's 0.20 eV (4.2%) and RPBE's 0.41 eV (8.7%), mostly too low, where our mark was 5%. Their changes between faces were 38 to 43% off, against a mark of 35%, though about 89% had the right sign.", "doubts": ["Some of these results are doubtful; see the notes after them."], "results": {"r²SCAN": {"ballistic_conductance_along": {"[110]": {"in_quanta_of_2e2_over_h": 3.98, "per_area_of_the_cross_section_per_fOhm_m2": 1.88, "the_bulk's_per_fOhm_m2": 0.89, "over_the_bulk's": 2.11, "quanta_with_the_chemical_potential_shifted_by_eV": {"-0.2": 2.13, "-0.1": 3.59, "+0.1": 3.93, "+0.2": 2.59}, "conductivity_over_the_bulk's_if_all_states_had_one_lifetime": 1.58}}, "density_of_states_at_the_chemical_potential_per_eV_and_atom_of_the_conductor": 0.83, "the_bulk's_density_of_states": 0.376, "work_function_eV": 4.2, "excess_energy_eV_per_atom": 1.485, "excess_energy_per_nominal_surface_J_m2": 1.59, "another_state_of_the_spins": {"from": "larger starting moments", "moments_muB": {"least": 0.02, "most": 0.04, "sum": 0.1}, "check": "With k-points that span 150 Å, starting from larger moments lowered the cell by -0.16 meV at best, perhaps in another state. That is under 3 meV, so the relaxation's own state is kept.", "conductance_per_area_per_fOhm_m2": {"[110]": 1.81}}}, "PBEsol": {"lengths_scaled_by": 0.9993, "ballistic_conductance_along": {"[110]": {"in_quanta_of_2e2_over_h": 3.98, "per_area_of_the_cross_section_per_fOhm_m2": 1.88, "the_bulk's_per_fOhm_m2": 0.89, "over_the_bulk's": 2.11, "quanta_with_the_chemical_potential_shifted_by_eV": {"-0.2": 2.09, "-0.1": 3.63, "+0.1": 3.72, "+0.2": 2.59}, "conductivity_over_the_bulk's_if_all_states_had_one_lifetime": 1.59}}, "density_of_states_at_the_chemical_potential_per_eV_and_atom_of_the_conductor": 0.849, "the_bulk's_density_of_states": 0.392, "work_function_eV": 4.17, "excess_energy_eV_per_atom": 1.501, "excess_energy_per_nominal_surface_J_m2": 1.61}, "RPBE": {"lengths_scaled_by": 1.0129, "ballistic_conductance_along": {"[110]": {"in_quanta_of_2e2_over_h": 3.97, "per_area_of_the_cross_section_per_fOhm_m2": 1.83, "the_bulk's_per_fOhm_m2": 0.865, "over_the_bulk's": 2.11, "quanta_with_the_chemical_potential_shifted_by_eV": {"-0.2": 1.95, "-0.1": 3.37, "+0.1": 3.87, "+0.2": 2.19}, "conductivity_over_the_bulk's_if_all_states_had_one_lifetime": 1.52}}, "density_of_states_at_the_chemical_potential_per_eV_and_atom_of_the_conductor": 0.924, "the_bulk's_density_of_states": 0.403, "work_function_eV": 4.06, "excess_energy_eV_per_atom": 1.223, "excess_energy_per_nominal_surface_J_m2": 1.28}, "PBEsol+SOC": {"lengths_scaled_by": 0.9993, "ballistic_conductance_along": {"[110]": {"in_quanta_of_2e2_over_h": 3.84, "per_area_of_the_cross_section_per_fOhm_m2": 1.81, "the_bulk's_per_fOhm_m2": 0.857, "over_the_bulk's": 2.12, "quanta_with_the_chemical_potential_shifted_by_eV": {"-0.2": 2.39, "-0.1": 3.12, "+0.1": 3.25, "+0.2": 2.36}, "conductivity_over_the_bulk's_if_all_states_had_one_lifetime": 1.56}}, "density_of_states_at_the_chemical_potential_per_eV_and_atom_of_the_conductor": 1.01, "the_bulk's_density_of_states": 0.395}}, "agreement_on_the_conductance_per_area": {"[110]": {"range_across_methods_as_percent_of_their_mean": 4, "it_is": "above the bulk's in every method"}}, "inside_the_wire": {"about": "In r²SCAN. The shares of the conductance along [110] weigh each state by its projections on the atoms' spheres, which favour d orbitals.", "a_bond_joins_atoms_of_the_ideal_cut_within_A": 3.07, "percent_of_the_bulk's_bonds_lost": 58, "mean_change_in_a_bond's_length_percent": -5.7, "widest_distance_across_between_nuclei_A": 3.5, "percent_of_atoms_that_lost_a_bond": 100, "percent_of_the_conductance_on_those": 100}, "structure_in_r²SCAN": {"repeat_A": [[4.172, 0.0, 0.0]], "currents'_directions": {"[110]": [1.0, 0.0, 0.0]}, "atoms_A": [["Pt", 0.0, 3.08, 6.483], ["Al", 2.086, 4.31, 7.2], ["Al", 2.086, 1.954, 5.954], ["Al", 0.0, 5.457, 5.997]]}, "notes_on_the_results": {"doubts": ["In r²SCAN two starts ended in different states of the spins. "]}, "run_times": ["r²SCAN relaxation of a bulk crystal, in VASP, 4 runs (1 to 3 atoms): 12 to 54 s each on 16 vCPUs (AMD EPYC, Intel Xeon).", "r²SCAN bands of a bulk crystal, in VASP (3 atoms): 103 s on 32 vCPUs (Intel Xeon).", "PBEsol relaxation of a bulk crystal, in VASP, 4 runs (1 to 3 atoms): 6 to 24 s each on 16 vCPUs (AMD EPYC, Intel Xeon).", "PBEsol bands of a bulk crystal, in VASP (3 atoms): 41 s on 32 vCPUs (AMD EPYC).", "RPBE relaxation of a bulk crystal, in VASP, 4 runs (1 to 3 atoms): 6 to 19 s each on 16 vCPUs (AMD EPYC, Intel Xeon).", "RPBE bands of a bulk crystal, in VASP (3 atoms): 67 s on 32 vCPUs (AMD EPYC).", "PBEsol bands with spin–orbit coupling of a bulk crystal, in VASP (3 atoms): 295 s on 32 vCPUs (Intel Xeon).", "PBEsol relaxation of a wire, in VASP, 2 runs (4 atoms): 33 to 44 s each on 16 vCPUs (AMD EPYC, Intel Xeon).", "r²SCAN relaxation of a wire, in VASP (4 atoms): 165 s on 16 vCPUs (Intel Xeon).", "r²SCAN single point of a wire, in VASP, 5 runs (4 atoms): 58 to 474 s each on 16 vCPUs (AMD EPYC, Intel Xeon).", "r²SCAN bands of a wire, in VASP, 2 runs (4 atoms): 205 to 429 s each on 16 vCPUs (AMD EPYC).", "r²SCAN single point of a bulk crystal, in VASP, 2 runs (1 to 3 atoms): 20 to 123 s each on 16 vCPUs (AMD EPYC, Intel Xeon).", "PBEsol bands of a wire, in VASP (4 atoms): 119 s on 16 vCPUs (AMD EPYC).", "PBEsol single point of a bulk crystal, in VASP, 2 runs (1 to 3 atoms): 5 to 43 s each on 16 vCPUs (AMD EPYC, Intel Xeon).", "RPBE bands of a wire, in VASP (4 atoms): 114 s on 16 vCPUs (Intel Xeon).", "RPBE single point of a bulk crystal, in VASP, 2 runs (1 to 3 atoms): 37 to 90 s each on 16 vCPUs (AMD EPYC).", "PBEsol bands with spin–orbit coupling of a wire, in VASP (4 atoms): 330 s on 16 vCPUs (Intel Xeon).", "r²SCAN relaxation and then bands of a wire, in VASP (4 atoms): 1,318 s on 16 vCPUs (AMD EPYC)."]}